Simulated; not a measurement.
{"formula": "Ba2Hg(BO3)2", "space_group": "C2/m", "property": "effective masses", "method": {"name": "r²SCAN without spin–orbit coupling or phonons, as the bare bands' conductivity masses, averaged over each edge's carriers at 300 K", "program": "The DFT code and BoltzTraP2 26.3.1", "known_error": "In our tests against HSE06 with spin–orbit coupling, r²SCAN's mean masses were 8% off for the electrons of 12 semiconductors and 13% off for the holes of nine, which were mostly too light."}, "notes": ["A carrier's mass is the harmonic mean over directions.", "The distance to the next band is the least at one k-point, among the states within 0.1 eV of the edge.", "Spin–orbit coupling on its heavy atoms can change the masses markedly.", "Values are capped at 50 mₑ. A heavier mass is only rough, and the interpolation's noise can make it far too light.", "The remaining notes are on the crystal's structure and ground state.", "The gap in r²SCAN is typically 20 to 30% too narrow, by our tests."], "structure": {"cell": {"a": 10.087, "b": 5.295, "c": 6.618, "beta": 117.27}, "sites": [["Ba", "4i", 0.2037, 0, 0.6952], ["Hg", "2a", 0, 0, 0], ["B", "4i", 0.4596, 0, 0.2443], ["O", "4i", 0.3089, 0, 0.1626], ["O", "8j", 0.0413, 0.2753, 0.2892]], "relaxed_in": "r²SCAN", "starting_structure": "a calculated one from the Open Quantum Materials Database"}, "values": {"electron_mass_mₑ": 0.58, "electron_masses_by_direction_mₑ": {"along b": 0.38, "at 14° from the normal to the ab plane": 0.58, "at 14° from a": 1.2}, "electron_density_of_states_mass_mₑ": 0.62, "effective_density_of_conduction_states_at_300_K_per_cm3": 1.2e+19, "conduction_bottom_at": "Γ", "distance_to_the_next_conduction_band_eV": 2.67, "hole_mass_mₑ": 1.4, "hole_masses_by_direction_mₑ": {"along b": 0.55, "along c": 3.6, "normal to the bc plane": "over 50"}, "hole_density_of_states_mass_mₑ": 5.1, "effective_density_of_valence_states_at_300_K_per_cm3": 2.9e+20, "valence_top_at": "Γ", "distance_to_the_next_valence_band_eV": 0.42}, "ground_state": {"method": "r²SCAN", "program": "dft", "energy_above_hull_meV_per_atom": 18, "magnetic_order": "none"}, "notes_on_the_results": {"notes": ["Holes, whose edge lies at Γ: 0.55 mₑ along b, 3.64 along c and 1800 normal to the bc plane, with a harmonic mean of 1.43. Their density-of-states mass, with all bands and valleys, is 5.09 mₑ. At the edge's own wavevector, the next band lies 0.55 eV lower. Among the states within 0.1 eV of the edge, that vertical distance falls to about 0.42 eV."]}, "run_times": {"this_property": ["r²SCAN single point with band energies (11 atoms, 60 k-points, bands at 112 k-points): 31 s on 4 vCPUs (Intel Xeon).", "r²SCAN single point with band energies, 4 runs (11 atoms, 60 k-points): from 11 s (bands at 263 k-points) to 17 s (bands at 284 k-points) on 16 vCPUs (Intel Xeon), summing to 55 s.", "BoltzTraP2, band interpolation and Boltzmann transport (11 atoms, 3 bands, 627 irreducible k-points): 6 s on 4 vCPUs (Intel Xeon).", "Together these used 17 vCPU-minutes."]}}